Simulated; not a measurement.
{"formula": "LaScIn", "space_group": "P4/nmm", "property": "relaxed structure and formation energy", "method": {"name": "r²SCAN", "program": "dft", "known_error": "On alloys and other crystals with few anions or none in our tests, it missed measured formation enthalpies by 0.05 eV per atom and volumes by 1.5% on average. Its competing phases and elements may have used any of our builds. Put on one zero, their energies agreed within 0.13 meV per atom in nine of ten, but about one magnetic run in fifty ended in another state."}, "notes": ["A learned potential took the relaxation's first steps, and DFT finished it. No distortion of lower symmetry was looked for, except any that an order of spins or orbitals brings, so the crystal may be unstable against one.", "The hull is built from a list of measured and predicted phases of these elements, in the same method. Most of those were relaxed by a learned potential and then loosely by DFT, which in a few left the potential's cell as it was.", "In our tests the cohesive energies of 22 transition metals missed by 0.4 eV per atom on average, and a compound carries its elements' errors in proportion.", "The states at the Fermi level are averaged over about 0.1 eV.", "The formation energy is relative to double hcp La, hcp Sc (ferromagnetic in r²SCAN, unlike the real metal; the moments lower that metal by about 40 meV per Sc atom) and tetragonal In.", "Our list of phases has no other structure of this formula, so none was compared.", "r²SCAN can give a metal moments that are too large, or that the real one lacks, and can choose the wrong order."], "structure": {"origin_choice": 2, "cell": {"a": 4.77, "c": 7.949}, "sites": [["La", "2c", 0.25, 0.25, 0.3452], ["Sc", "2a", 0.75, 0.25, 0], ["In", "2c", 0.25, 0.25, 0.7678]], "relaxed_in": "r²SCAN", "before_relaxation": {"source": "a calculated one from the Alexandria database", "space_group": "P4/nmm", "origin_choice": 2, "cell": {"a": 4.738, "c": 7.998}, "sites": [["La", "2c", 0.25, 0.25, 0.3455], ["Sc", "2a", 0.75, 0.25, 0], ["In", "2c", 0.25, 0.25, 0.7638]]}}, "values": {"formation_energy_eV_per_atom": -0.483, "energy_above_hull_meV_per_atom": 6, "cohesive_energy_eV_per_atom": 3.94, "band_gap_eV": 0.0, "states_at_fermi_level_per_eV_per_atom": 0.46, "unenhanced_sommerfeld_coefficient_mJ_per_K2_per_mol_of_atoms": 1.08, "density_g_per_cm3": 5.48, "volume_Å3_per_atom": 30.15, "magnetic_order": "ferromagnetic", "kind_of_order_is_decided_in_this_method": true, "net_moment_μB_per_formula_unit": 1.06, "dimensions_of_bonding": 3, "is_polar": false, "nearest_neighbours_Å": {"Sc–In": 3.02, "La–In": 3.36}, "neighbours": {"La": "5 In (1 at 3.36 and 4 at 3.49 Å), 4 Sc at 3.64 Å and 4 La at 4.18 Å", "Sc": "4 In at 3.02 Å, 4 Sc at 3.37 Å and 4 La at 3.64 Å [cuboctahedron]", "In": "4 Sc at 3.02 Å and 5 La (1 at 3.36 and 4 at 3.49 Å)"}, "lowest_mixture_of_other_formulas": [{"formula": "La5In3", "space_group": "I4/mcm", "share_of_atoms": 0.533, "formation_energy_eV_per_atom": -0.547, "structure_is_by_analogy": true}, {"formula": "Sc3In", "space_group": "P6_3/mmc", "share_of_atoms": 0.267, "formation_energy_eV_per_atom": -0.382, "structure_is_from": "the Materials Project"}, {"formula": "Sc2In", "space_group": "P6_3/mmc", "share_of_atoms": 0.2, "formation_energy_eV_per_atom": -0.477, "structure_is_from": "the Materials Project"}], "energy_above_that_mixture_meV_per_atom": 6}, "run_times": {"relaxation_and_ground_state": ["The learned potential PET-MAD, first guess at the structure, which DFT may not use (6 atoms): 14 s on 4 vCPUs (AMD EPYC).", "r²SCAN single point, 8 runs: from 8 s (6 atoms, 256 k-points, light settings) to 27 s (6 atoms, 512 k-points, spin-polarised) on 4 vCPUs (AMD EPYC), summing to 2.4 min.", "r²SCAN single point, 7 runs (12 atoms, spin-polarised): from 12 s to 26 s (both of those: 128 k-points, light settings) on 16 vCPUs (AMD EPYC), summing to 1.9 min.", "r²SCAN relaxation, 2 runs (spin-polarised): 18 s (6 atoms, 216 k-points, 7 steps) and 19 s (12 atoms, 128 k-points, 2 steps) on 16 vCPUs (AMD EPYC).", "r²SCAN single point (6 atoms, 256 k-points, spin-polarised, light settings): 4.8 min on 4 vCPUs (AMD EPYC).", "r²SCAN single point with band energies (6 atoms, 512 k-points, bands at 144 k-points, spin-polarised): 16 s on 16 vCPUs (AMD EPYC).", "Together these used 75 vCPU-minutes."]}}